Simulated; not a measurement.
{"formula": "PbTe", "space_group": "Fm-3m", "property": "band gap", "method": {"name": "HSE06, without phonons or spin–orbit coupling, but for the values that name the coupling", "program": "dft", "known_error": "In our tests on 56 compounds of Tl, Pb or Bi, HSE06 without spin–orbit coupling missed the measured gap by 0.5 eV on average, and was usually too wide."}, "notes": ["The change that spin–orbit coupling makes to the gap is from HSE06 made self-consistent with it.", "The gap with the coupling is the one to compare with measurement.", "In our tests on 16 gaps under 4 eV, HSE06 with the coupling was 0.2 eV narrower than measured on average, and it can be 1 eV narrower in an ionic crystal.", "The remaining notes are on the crystal's structure and ground state.", "The ground state's two gaps alone don't show whether spin–orbit coupling has inverted the bands."], "caution": "Some of these results are doubtful; see the notes after them.", "values": {"band_gap_eV": 1.15, "gap_type": "direct", "valence_top_at": "L", "conduction_bottom_at": "L", "least_direct_gap_eV": 1.15, "band_gap_with_spin_orbit_eV": 0.19, "least_direct_gap_with_spin_orbit_eV": 0.19}, "measured": ["The measured band gap is 0.19 eV, at 4 K, taken here to be of the form with space group Fm-3m (quoted by Romero et al., arXiv:0808.3152, 2008).", "A measured gap includes the effects of vibrations and of spin–orbit coupling, which usually narrow it, and an optical one is lower again by the exciton's binding. Where the gap is indirect, a value that isn't said to be direct or indirect may be the lowest direct gap.", "Measured: band gap 0.31 eV (cubic, 298 K).", "Measured: band gap 0.3 eV (rock-salt).", "Measured: smallest direct gap 0.32 eV (rocksalt, 300 K).", "Measured: smallest direct gap 0.32 eV (rocksalt, 300 K, direct)."], "structure": {"cell": {"a": 6.492}, "sites": [["Pb", "4a", 0, 0, 0], ["Te", "4b", 0.5, 0.5, 0.5]], "relaxed_in": "r²SCAN+rVV10", "starting_structure": "a measured one from the Crystallography Open Database"}, "ground_state": {"method": "r²SCAN+rVV10", "program": "dft", "energy_above_hull_meV_per_atom": 0, "band_gap_eV": 1.02, "band_gap_with_spin_orbit_eV": 0.09, "magnetic_order": "none"}, "notes_on_the_results": {"notes": ["In so narrow a gap the coupling may have inverted the bands, which this calculation doesn't check."]}, "run_times": {"this_property": ["HSE06 single point with band energies (2 atoms, 6×6×6 k-mesh, bands at 1 k-point): 7 s on 16 vCPUs (Intel Xeon).", "HSE06+SOC single point (2 atoms, 6×6×6 k-mesh): 24 s on 16 vCPUs (Intel Xeon).", "HSE06+SOC single point with band energies, 4 runs (2 atoms, 6×6×6 k-mesh): from 47 s (bands at 3 k-points) to 3.0 min (bands at 7 k-points) on 16 vCPUs (Intel Xeon), summing to 7.7 min.", "Together these used 2.2 vCPU-hours."]}}